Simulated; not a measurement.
{"material": "Dy on CdSe(10-10)", "family": "semiconductors under one contact", "design": {"semiconductor": "CdSe", "face": "(10-10)", "contact": "Dy"}, "name": "Dy on CdSe(10-10)", "semiconductor": "CdSe", "semiconductor_face": "(10-10)", "contact": "Dy", "contact_structure": "hcp", "contact_space_group": "P6_3/mmc", "spin": "none, so any magnetic order is left out", "terminating_element": null, "segregated_element": null, "method": "Periodic cells of alternating semiconductor and contact, each with two interfaces and its own orientation of the contact, which takes the strain. The learned potential PET-MAD chose each cell's endings and arrangement. Our DFT code then relaxed all but the semiconductor's middle in r²SCAN (PAW, 480 eV). A barrier joins r²SCAN's Fermi level to the bulk's HSE06 band edges through the electrostatic potential in that middle, with spin–orbit coupling in the valence edge. It and the interface energy are means of the cell's two interfaces. The interface energy is against the bulk semiconductor and the strained contact, whose strain energy is the learned potential's, at the chemical potentials given, which are in the middle of any range that is left free, and against the pure element for any added atoms. That with no reservoir has each cell at the potentials that favour it least, of those that the two crystals allow. A relaxation has settled once its forces are under 0.12 eV/Å and the next step promises under 0.03 eV, or once they are under 0.35 eV/Å and two steps have gained under 0.03 eV.", "check_against_measurements": {"summary": "The calculated electron barriers were compared with 84 published values, for cleanly laid metals and a few silicides on 16 semiconductors, and their difference between two semiconductors under one contact was 0.42 eV off (root mean square), or 0.38 eV without two partly finished cases. Diamond, SiC, GaN and ZnO were then set aside, as their barriers had been 0.6 to 1.2 eV off in separate checks of changing the contact, and on the other eleven it was 0.30 eV off, against 0.58 eV for predicting none, with barriers that were 0.16 eV too low on average, and nearly 0.4 eV on ZnS, ZnTe and CdTe. The difference between two contacts on one III–V crystal was worse than predicting none, and so was that between two nitrides or other such compounds on Si or Ge. On Ge, counting a later comparison, six of the seven contacts that were calculated under 0.35 eV measure 0.49 to 0.60. The ordered alloys, InAs, GaSb, AlSb, AlP, BP, BAs, BeTe, CdSe, the polar faces of CdS, compound contacts on any of these but Si and Ge, hole barriers, interface energies and the effect of changing the face are unchecked.", "properties": {"electron barrier": {"bar": "missed, with an error in a change of 0.42 eV, against a bar of 0.40 and 1.50 for predicting no change, once two partly finished cases are counted", "least_change_taken_as_resolved": "0.45 eV"}}, "failed": {"a barrier's change between two contacts on one III–V crystal": "an error in a change of 0.22 eV, against a bar of 0.40 and 0.17 for predicting no change", "a barrier's change between two nitrides or other such compounds on Si or Ge": "an error in a change of 0.36 eV, against a bar of 0.40 and 0.26 for predicting no change"}}, "known_limit": "Where our DFT code holds a lanthanide's 4f shell in the core, it uses pslibrary's PAW files with an added f projector. That projector was set by agreement with VASP, so a repeat in VASP isn't wholly independent.", "notes": ["the 4f electrons of Dy are held in the core, as for a trivalent atom", "every interface is clean and at 0 K; the search lets the outer 3 to 4 Å of each crystal mix, which for a reactive metal can take up most or all of the contact, as that may be only 11 Å thick", "the search is short and can miss the lowest arrangement, and the barriers have no image lowering or band bending", "the k-mesh is shifted to leave out the zone's centre, so states at a band's very edge aren't sampled; a negative barrier means that the Fermi level lies in the band, and its size is rough", "VASP supplied the band edges' small steps from the k-mesh to the true extrema, and the spin–orbit shift", "the learned potential was given Y in place of Dy"], "caution": "Some of these results are doubtful; see the notes after them.", "electron_barrier_eV": -0.52, "hole_barrier_eV": 1.94, "hse06_band_gap_eV": 1.41, "interface_energy_J_per_m2": -2.89, "interface_energy_with_no_reservoir_J_per_m2": -2.49, "values_are": "means over the cells", "cells_without_a_result": 0, "barrier_standard_error_eV": 0.13, "barrier_standard_error_is": "from the difference between a cell's two interfaces", "chemical_potentials_against_the_elements_eV": {"Cd": -0.76, "Se": -0.76, "Dy": 0.0}, "cells": [{"contact_face": "(10-11)", "contact_strains_percent": [1.6, -2.4], "area_angstrom2": 92.4, "formula": "Cd40Dy36Se45", "electron_barrier_eV": -0.56, "hole_barrier_eV": 1.97, "interface_energy_J_per_m2": -3.01, "rough_electron_barriers_at_the_semiconductors_upper_and_lower_faces_from_the_field_in_its_middle_eV": [-0.85, -0.26], "depth_of_the_deepest_atom_whose_bonding_differs_from_the_bulks_angstrom": 5.3, "k_mesh": [4, 2, 1], "largest_force_eV_per_angstrom": 0.094, "relaxation_settled": true, "thickest_mixed_layer_angstrom": 7.2, "contact_atoms": 36, "contact_atoms_over_3.6_angstrom_from_the_semiconductors": 1, "structure_from_the_learned_potential": {"lattice_angstrom": [[0.0, 7.089, 0.0], [-13.038, 0.0, 0.0], [1.077, 1.489, 37.469]], "species": ["Dy", "Dy", "Cd", "Dy", "Dy", "Cd", "Cd", "Se", "Dy", "Dy", "Dy", "Se", "Dy", "Cd", "Dy", "Se", "Se", "Dy", "Se", "Dy", "Se", "Dy", "Dy", "Dy", "Se", "Cd", "Se", "Cd", "Se", "Cd", "Cd", "Se", "Cd", "Se", "Cd", "Se", "Cd", "Se", "Cd", "Se", "Cd", "Se", "Cd", "Se", "Cd", "Se", "Cd", "Se", "Cd", "Se", "Cd", "Se", "Cd", "Se", "Cd", "Se", "Cd", "Se", "Cd", "Se", "Cd", "Se", "Cd", "Se", "Cd", "Se", "Cd", "Se", "Cd", "Se", "Cd", "Se", "Cd", "Se", "Cd", "Se", "Cd", "Se", "Cd", "Se", "Cd", "Se", "Se", "Cd", "Cd", "Se", "Cd", "Se", "Dy", "Dy", "Cd", "Cd", "Dy", "Cd", "Dy", "Dy", "Se", "Se", "Se", "Dy", "Se", "Se", "Dy", "Se", "Dy", "Dy", "Dy", "Dy", "Dy", "Se", "Dy", "Dy", "Cd", "Dy", "Dy", "Dy", "Dy", "Dy", "Dy", "Dy", "Dy"], "cartesian_positions_angstrom": [[-4.439, 3.6, -21.478], [-2.382, 5.838, -16.471], [-2.12, 1.629, -16.202], [-8.378, 5.115, -16.448], [-9.534, 1.39, -15.791], [-4.126, 3.34, -15.818], [-5.551, 5.894, -15.262], [-12.024, 2.343, -14.863], [-6.7, 2.93, -14.458], [-1.364, 3.551, -13.776], [-3.849, 0.91, -13.536], [-10.455, 6.005, -14.516], [-0.154, -0.129, -13.992], [-4.37, 4.293, -12.899], [-10.369, 3.64, -12.897], [-1.532, 1.306, -11.944], [-8.499, 1.501, -12.931], [-6.896, 6.301, -12.601], [0.254, 4.926, -11.752], [-10.506, -0.043, -11.656], [-8.727, 5.037, -11.0], [-2.456, 5.852, -10.809], [-6.764, 2.864, -10.836], [0.046, 2.437, -9.838], [-5.134, 0.465, -10.781], [-9.72, 2.185, -9.808], [-2.13, 4.005, -8.622], [-2.112, 0.488, -8.39], [-6.476, 4.204, -8.28], [-11.112, -0.098, -8.568], [-6.476, 6.881, -8.06], [-11.013, 4.217, -8.238], [-8.701, 3.398, -6.857], [-8.738, 0.695, -7.002], [-4.325, 3.464, -6.891], [-4.347, 0.803, -6.88], [-13.154, 3.688, -6.8], [-12.96, 0.999, -6.852], [-4.346, 7.088, -4.391], [-4.346, 4.424, -4.391], [-13.038, 7.088, -4.391], [-13.038, 4.424, -4.391], [-8.692, 7.088, -4.391], [-8.692, 4.424, -4.391], [-6.519, 3.544, -3.136], [-6.519, 0.879, -3.136], [-2.173, 3.544, -3.136], [-2.173, 0.879, -3.136], [-10.865, 3.544, -3.136], [-10.865, 0.879, -3.136], [-2.173, 7.088, -0.627], [-2.173, 4.424, -0.627], [-10.865, 7.088, -0.627], [-10.865, 4.424, -0.627], [-6.519, 7.088, -0.627], [-6.519, 4.424, -0.627], [-4.346, 3.544, 0.627], [-4.346, 0.879, 0.627], [-13.038, 3.544, 0.627], [-13.038, 0.879, 0.627], [-8.692, 3.544, 0.627], [-8.692, 0.879, 0.627], [-13.038, 7.088, 3.136], [-13.038, 4.424, 3.136], [-8.692, 7.088, 3.136], [-8.692, 4.424, 3.136], [-4.346, 7.088, 3.136], [-4.346, 4.424, 3.136], [-2.173, 3.544, 4.391], [-2.173, 0.879, 4.391], [-10.865, 3.544, 4.391], [-10.865, 0.879, 4.391], [-6.519, 3.544, 4.391], [-6.519, 0.879, 4.391], [-10.959, 6.88, 6.647], [-11.123, 4.276, 6.983], [-6.643, 6.912, 6.816], [-6.375, 4.309, 6.979], [-1.681, 6.64, 6.595], [-2.147, 4.144, 7.024], [-8.735, 3.404, 7.484], [-8.878, 0.667, 8.121], [-5.005, 1.275, 8.793], [-0.108, 3.451, 8.823], [-3.721, 3.83, 9.27], [-12.916, 0.607, 8.216], [-5.394, 6.02, 10.211], [-9.285, 3.857, 10.249], [-11.042, 6.19, 9.94], [-7.373, 1.681, 10.287], [-0.324, 0.981, 11.05], [-0.971, 3.646, 11.497], [-3.681, 1.352, 11.442], [-2.045, 5.986, 10.395], [-11.03, 2.617, 12.204], [-7.68, 5.184, 12.087], [-9.26, 0.391, 11.932], [-6.091, 2.68, 12.715], [-10.016, 4.639, 13.901], [0.052, 5.981, 13.299], [-2.697, -0.023, 13.822], [1.218, 1.141, 14.608], [-1.325, 2.518, 14.322], [-6.238, 6.081, 14.392], [-3.971, 4.711, 12.572], [-9.079, 7.153, 14.893], [-7.641, 3.638, 15.31], [-4.687, 1.622, 15.172], [-11.132, 3.338, 16.282], [-0.436, 4.911, 15.862], [1.233, 7.059, 17.33], [-6.433, 6.495, 17.222], [-5.738, 3.587, 17.646], [-8.573, 1.582, 18.194], [-8.975, 4.929, 18.461], [-2.109, 1.649, 17.842], [-0.906, 4.772, 18.696], [2.007, -0.95, 20.866], [1.531, 2.533, 19.794], [-4.762, 2.409, 20.149], [-4.036, 6.216, 19.126]]}, "structure_relaxed_in_r2scan": {"lattice_angstrom": [[0.0, 7.089, 0.0], [-13.038, 0.0, 0.0], [0.973, 1.361, 37.23]], "species": ["Dy", "Dy", "Cd", "Dy", "Dy", "Cd", "Cd", "Se", "Dy", "Dy", "Dy", "Se", "Dy", "Cd", "Dy", "Se", "Se", "Dy", "Se", "Dy", "Se", "Dy", "Dy", "Dy", "Se", "Cd", "Se", "Cd", "Se", "Cd", "Cd", "Se", "Cd", "Se", "Cd", "Se", "Cd", "Se", "Cd", "Se", "Cd", "Se", "Cd", "Se", "Cd", "Se", "Cd", "Se", "Cd", "Se", "Cd", "Se", "Cd", "Se", "Cd", "Se", "Cd", "Se", "Cd", "Se", "Cd", "Se", "Cd", "Se", "Cd", "Se", "Cd", "Se", "Cd", "Se", "Cd", "Se", "Cd", "Se", "Cd", "Se", "Cd", "Se", "Cd", "Se", "Cd", "Se", "Se", "Cd", "Cd", "Se", "Cd", "Se", "Dy", "Dy", "Cd", "Cd", "Dy", "Cd", "Dy", "Dy", "Se", "Se", "Se", "Dy", "Se", "Se", "Dy", "Se", "Dy", "Dy", "Dy", "Dy", "Dy", "Se", "Dy", "Dy", "Cd", "Dy", "Dy", "Dy", "Dy", "Dy", "Dy", "Dy", "Dy"], "cartesian_positions_angstrom": [[-4.422, 3.996, -21.44], [-1.886, 5.224, -16.823], [-2.752, 0.813, -16.29], [-8.33, 5.364, -16.323], [-9.697, 1.322, -15.659], [-3.881, 3.143, -15.68], [-4.878, 5.848, -15.381], [-12.144, 2.368, -14.796], [-6.743, 3.019, -14.623], [-1.423, 3.529, -13.75], [-3.935, 0.955, -13.28], [-10.386, 6.011, -14.276], [-0.147, -0.25, -14.028], [-4.38, 4.367, -12.907], [-10.456, 3.651, -12.808], [-1.452, 1.264, -11.975], [-8.52, 1.657, -12.921], [-7.016, 6.39, -13.065], [0.215, 4.933, -11.696], [-10.457, 0.008, -11.565], [-8.606, 5.16, -11.104], [-2.42, 5.838, -10.766], [-6.795, 2.953, -10.885], [0.074, 2.513, -9.898], [-5.275, 0.44, -10.826], [-9.696, 2.292, -9.807], [-2.124, 3.999, -8.607], [-2.165, 0.563, -8.396], [-6.464, 4.259, -8.305], [-11.124, 0.043, -8.508], [-6.546, 6.974, -8.238], [-11.008, 4.304, -8.258], [-8.695, 3.424, -6.927], [-8.737, 0.721, -6.941], [-4.354, 3.464, -6.914], [-4.402, 0.813, -6.886], [-13.103, 3.656, -6.812], [-13.042, 0.996, -6.807], [-4.346, 7.088, -4.391], [-4.346, 4.424, -4.391], [-13.038, 7.088, -4.391], [-13.038, 4.424, -4.391], [-8.692, 7.088, -4.391], [-8.692, 4.424, -4.391], [-6.519, 3.544, -3.136], [-6.519, 0.879, -3.136], [-2.173, 3.544, -3.136], [-2.173, 0.879, -3.136], [-10.865, 3.544, -3.136], [-10.865, 0.879, -3.136], [-2.173, 7.088, -0.627], [-2.173, 4.424, -0.627], [-10.865, 7.088, -0.627], [-10.865, 4.424, -0.627], [-6.519, 7.088, -0.627], [-6.519, 4.424, -0.627], [-4.346, 3.544, 0.627], [-4.346, 0.879, 0.627], [-13.038, 3.544, 0.627], [-13.038, 0.879, 0.627], [-8.692, 3.544, 0.627], [-8.692, 0.879, 0.627], [-13.038, 7.088, 3.136], [-13.038, 4.424, 3.136], [-8.692, 7.088, 3.136], [-8.692, 4.424, 3.136], [-4.346, 7.088, 3.136], [-4.346, 4.424, 3.136], [-2.173, 3.544, 4.391], [-2.173, 0.879, 4.391], [-10.865, 3.544, 4.391], [-10.865, 0.879, 4.391], [-6.519, 3.544, 4.391], [-6.519, 0.879, 4.391], [-10.907, 6.866, 6.666], [-11.104, 4.271, 6.948], [-6.589, 6.973, 6.911], [-6.384, 4.349, 6.931], [-1.678, 6.685, 6.64], [-2.196, 4.195, 6.991], [-8.721, 3.44, 7.561], [-8.886, 0.698, 8.157], [-4.975, 1.408, 8.682], [-0.13, 3.522, 8.839], [-3.876, 4.121, 9.246], [-12.875, 0.651, 8.18], [-5.3, 6.341, 10.303], [-9.207, 3.972, 10.271], [-11.061, 6.207, 10.016], [-7.323, 1.754, 10.263], [-0.136, 1.132, 11.06], [-0.735, 3.826, 11.554], [-3.338, 1.617, 11.186], [-1.87, 6.092, 10.409], [-10.908, 2.748, 12.296], [-7.598, 5.345, 12.097], [-9.2, 0.503, 11.994], [-6.18, 2.904, 12.604], [-9.87, 4.714, 14.014], [0.269, 6.141, 13.358], [-2.508, 0.035, 13.575], [1.27, 1.403, 14.72], [-1.3, 2.583, 14.34], [-6.113, 6.095, 14.442], [-3.942, 4.828, 12.476], [-9.15, 7.264, 14.973], [-7.412, 3.657, 15.4], [-4.675, 1.568, 14.535], [-10.975, 3.687, 16.542], [-0.468, 4.946, 15.777], [0.564, 7.258, 17.269], [-6.302, 7.348, 17.132], [-5.069, 3.239, 17.245], [-9.157, 1.122, 18.307], [-7.996, 4.427, 18.674], [-2.969, 1.05, 17.908], [-1.428, 3.943, 18.267], [2.306, -1.134, 20.596], [1.125, 2.493, 19.889], [-5.254, 2.254, 20.193], [-4.554, 5.54, 19.231]]}}, {"contact_face": "(10-11)", "contact_strains_percent": [2.1, -2.9], "area_angstrom2": 92.4, "formula": "Cd40Dy38Se46", "electron_barrier_eV": -0.39, "hole_barrier_eV": 1.8, "interface_energy_J_per_m2": -2.96, "rough_electron_barriers_at_the_semiconductors_upper_and_lower_faces_from_the_field_in_its_middle_eV": [-0.57, -0.21], "depth_of_the_deepest_atom_whose_bonding_differs_from_the_bulks_angstrom": 5.1, "k_mesh": [4, 2, 1], "largest_force_eV_per_angstrom": 0.055, "relaxation_settled": true, "thickest_mixed_layer_angstrom": 6.3, "contact_atoms": 38, "contact_atoms_over_3.6_angstrom_from_the_semiconductors": 4, "structure_from_the_learned_potential": {"lattice_angstrom": [[4.346, 7.089, 0.0], [-8.692, 7.089, 0.0], [-1.9, 2.593, 38.187]], "species": ["Dy", "Dy", "Dy", "Cd", "Dy", "Dy", "Cd", "Dy", "Se", "Dy", "Dy", "Se", "Se", "Se", "Cd", "Dy", "Dy", "Dy", "Cd", "Dy", "Se", "Se", "Dy", "Se", "Se", "Se", "Cd", "Dy", "Cd", "Cd", "Se", "Se", "Cd", "Cd", "Cd", "Se", "Cd", "Se", "Cd", "Se", "Cd", "Se", "Cd", "Se", "Cd", "Se", "Cd", "Se", "Cd", "Se", "Cd", "Se", "Cd", "Se", "Cd", "Se", "Cd", "Se", "Cd", "Se", "Cd", "Se", "Cd", "Se", "Cd", "Se", "Cd", "Se", "Cd", "Se", "Cd", "Se", "Cd", "Se", "Cd", "Se", "Cd", "Se", "Cd", "Se", "Cd", "Se", "Cd", "Se", "Se", "Se", "Cd", "Cd", "Cd", "Cd", "Dy", "Se", "Dy", "Se", "Dy", "Dy", "Se", "Cd", "Dy", "Se", "Se", "Se", "Dy", "Se", "Se", "Dy", "Dy", "Dy", "Cd", "Dy", "Dy", "Dy", "Dy", "Dy", "Dy", "Dy", "Dy", "Dy", "Dy", "Dy", "Dy", "Dy", "Dy", "Dy"], "cartesian_positions_angstrom": [[-4.093, 7.679, -20.212], [-6.178, 13.187, -19.305], [-3.409, 1.254, -16.472], [-4.898, 9.31, -16.141], [3.864, 5.541, -16.022], [-5.206, 6.186, -16.305], [-2.17, 4.448, -15.899], [-2.25, 7.726, -14.986], [-5.03, 3.161, -15.085], [-2.686, 10.927, -13.147], [0.47, 2.143, -14.878], [-7.239, 6.561, -14.213], [2.522, 7.537, -14.27], [-5.91, 10.935, -13.66], [-3.775, 5.5, -13.506], [-5.214, 8.203, -13.137], [-3.176, 2.466, -12.742], [0.427, 5.676, -13.503], [-2.294, 7.943, -12.002], [-8.813, 7.265, -11.878], [-0.258, 3.063, -12.155], [-3.766, 11.922, -10.723], [-6.439, 11.037, -10.723], [-6.32, 8.099, -10.514], [-0.846, 9.863, -10.899], [1.576, 6.795, -10.943], [-2.152, 5.286, -11.292], [-5.244, 5.4, -10.19], [-2.282, 4.522, -8.686], [-2.153, 7.489, -8.99], [-1.878, 11.763, -7.717], [1.954, 4.072, -7.966], [1.903, 6.709, -8.072], [-6.503, 7.34, -7.534], [0.427, 10.455, -6.768], [-0.178, 7.871, -7.022], [-4.255, 10.724, -6.915], [-4.093, 8.064, -6.941], [-0.641, 3.447, -6.754], [-0.274, 0.783, -6.961], [0.0, 7.088, -4.391], [0.0, 4.424, -4.391], [-4.346, 7.088, -4.391], [-4.346, 4.424, -4.391], [-4.346, 14.177, -4.391], [-4.346, 11.513, -4.391], [-2.173, 3.544, -3.136], [2.173, 7.968, -3.136], [-2.173, 10.633, -3.136], [-2.173, 7.968, -3.136], [-6.519, 10.633, -3.136], [-6.519, 7.968, -3.136], [2.173, 7.088, -0.627], [2.173, 4.424, -0.627], [-2.173, 7.088, -0.627], [-2.173, 4.424, -0.627], [-6.519, 7.088, -0.627], [-2.173, 11.513, -0.627], [0.0, 3.544, 0.627], [0.0, 0.879, 0.627], [0.0, 10.633, 0.627], [0.0, 7.968, 0.627], [-4.346, 10.633, 0.627], [-4.346, 7.968, 0.627], [-4.346, 14.177, 3.136], [-4.346, 11.513, 3.136], [0.0, 7.088, 3.136], [0.0, 4.424, 3.136], [-4.346, 7.088, 3.136], [-4.346, 4.424, 3.136], [-6.519, 10.633, 4.391], [-6.519, 7.968, 4.391], [-2.173, 3.544, 4.391], [2.173, 7.968, 4.391], [-2.173, 10.633, 4.391], [-2.173, 7.968, 4.391], [-6.53, 7.037, 6.866], [-2.18, 11.469, 6.943], [2.169, 7.047, 6.848], [1.963, 4.376, 6.974], [-2.216, 7.012, 6.777], [-2.513, 4.356, 6.864], [-4.434, 10.481, 7.717], [-0.03, 7.925, 8.204], [-4.333, 7.88, 8.215], [0.022, 0.698, 8.327], [-0.691, 3.585, 8.564], [-4.566, 3.606, 8.626], [-1.832, 6.181, 9.746], [1.161, 5.439, 9.83], [-7.32, 9.204, 10.451], [-4.76, 10.478, 10.698], [-4.788, 13.299, 10.918], [-6.382, 6.489, 11.068], [0.087, 8.425, 11.166], [-3.934, 7.844, 11.175], [-1.434, 1.711, 11.306], [-3.929, 4.546, 11.139], [-0.779, 4.49, 11.959], [1.045, 2.83, 13.38], [0.518, 6.723, 13.453], [-2.137, 9.349, 13.082], [-4.914, 10.444, 13.53], [-4.314, 13.156, 13.863], [-4.882, 7.651, 13.988], [-2.323, 6.543, 14.208], [-1.429, 1.348, 14.13], [-5.993, 5.033, 13.844], [-3.204, 3.774, 13.871], [0.806, 4.848, 15.559], [-0.255, 8.712, 15.483], [-7.013, 8.2, 15.711], [-3.571, 9.144, 16.265], [-4.375, 12.684, 16.754], [-2.15, 3.762, 16.71], [-2.074, 6.962, 17.852], [-5.634, 7.077, 18.957], [-3.644, 9.421, 20.112], [0.74, 5.363, 19.242], [-1.28, 11.205, 17.743], [-4.249, 12.789, 20.508], [-0.242, 1.65, 18.732], [-2.646, 4.518, 19.963], [-1.275, 7.353, 21.203]]}, "structure_relaxed_in_r2scan": {"lattice_angstrom": [[4.346, 7.089, 0.0], [-8.692, 7.089, 0.0], [-2.202, 2.985, 37.906]], "species": ["Dy", "Dy", "Dy", "Cd", "Dy", "Dy", "Cd", "Dy", "Se", "Dy", "Dy", "Se", "Se", "Se", "Cd", "Dy", "Dy", "Dy", "Cd", "Dy", "Se", "Se", "Dy", "Se", "Se", "Se", "Cd", "Dy", "Cd", "Cd", "Se", "Se", "Cd", "Cd", "Cd", "Se", "Cd", "Se", "Cd", "Se", "Cd", "Se", "Cd", "Se", "Cd", "Se", "Cd", "Se", "Cd", "Se", "Cd", "Se", "Cd", "Se", "Cd", "Se", "Cd", "Se", "Cd", "Se", "Cd", "Se", "Cd", "Se", "Cd", "Se", "Cd", "Se", "Cd", "Se", "Cd", "Se", "Cd", "Se", "Cd", "Se", "Cd", "Se", "Cd", "Se", "Cd", "Se", "Cd", "Se", "Se", "Se", "Cd", "Cd", "Cd", "Cd", "Dy", "Se", "Dy", "Se", "Dy", "Dy", "Se", "Cd", "Dy", "Se", "Se", "Se", "Dy", "Se", "Se", "Dy", "Dy", "Dy", "Cd", "Dy", "Dy", "Dy", "Dy", "Dy", "Dy", "Dy", "Dy", "Dy", "Dy", "Dy", "Dy", "Dy", "Dy", "Dy"], "cartesian_positions_angstrom": [[-4.177, 7.692, -19.286], [-6.223, 13.631, -18.936], [-2.734, 1.71, -16.617], [-4.943, 9.252, -16.486], [3.883, 5.574, -15.915], [-5.177, 5.96, -16.14], [-1.804, 4.731, -15.7], [-2.272, 7.856, -15.29], [-4.821, 3.079, -15.113], [-2.379, 10.998, -13.17], [0.311, 2.088, -14.636], [-7.207, 6.587, -14.136], [2.368, 7.487, -14.17], [-6.182, 10.964, -13.858], [-3.61, 5.653, -13.435], [-5.103, 8.322, -13.232], [-3.142, 2.543, -12.725], [0.224, 5.646, -13.414], [-2.042, 7.905, -12.304], [-8.809, 7.166, -11.815], [-0.369, 3.013, -11.939], [-3.847, 11.685, -10.88], [-6.545, 10.981, -10.706], [-6.324, 8.054, -10.576], [-0.794, 9.828, -10.884], [1.583, 6.73, -10.871], [-2.181, 5.366, -11.103], [-5.243, 5.393, -10.216], [-2.447, 4.505, -8.583], [-2.222, 7.514, -9.111], [-1.949, 11.769, -7.745], [1.956, 4.052, -7.943], [1.884, 6.698, -8.092], [-6.529, 7.368, -7.625], [0.252, 10.379, -6.755], [-0.24, 7.802, -7.021], [-4.273, 10.685, -6.928], [-4.118, 8.027, -6.952], [-0.623, 3.466, -6.811], [-0.286, 0.77, -6.955], [0.0, 7.088, -4.391], [0.0, 4.424, -4.391], [-4.346, 7.088, -4.391], [-4.346, 4.424, -4.391], [-4.346, 14.177, -4.391], [-4.346, 11.513, -4.391], [-2.173, 3.544, -3.136], [2.173, 7.968, -3.136], [-2.173, 10.633, -3.136], [-2.173, 7.968, -3.136], [-6.519, 10.633, -3.136], [-6.519, 7.968, -3.136], [2.173, 7.088, -0.627], [2.173, 4.424, -0.627], [-2.173, 7.088, -0.627], [-2.173, 4.424, -0.627], [-6.519, 7.088, -0.627], [-2.173, 11.513, -0.627], [0.0, 3.544, 0.627], [0.0, 0.879, 0.627], [0.0, 10.633, 0.627], [0.0, 7.968, 0.627], [-4.346, 10.633, 0.627], [-4.346, 7.968, 0.627], [-4.346, 14.177, 3.136], [-4.346, 11.513, 3.136], [0.0, 7.088, 3.136], [0.0, 4.424, 3.136], [-4.346, 7.088, 3.136], [-4.346, 4.424, 3.136], [-6.519, 10.633, 4.391], [-6.519, 7.968, 4.391], [-2.173, 3.544, 4.391], [2.173, 7.968, 4.391], [-2.173, 10.633, 4.391], [-2.173, 7.968, 4.391], [-6.511, 7.069, 6.914], [-2.219, 11.499, 6.905], [2.162, 7.022, 6.874], [1.921, 4.352, 6.95], [-2.196, 6.964, 6.798], [-2.524, 4.326, 6.872], [-4.466, 10.479, 7.714], [-0.036, 7.891, 8.215], [-4.289, 7.89, 8.19], [0.011, 0.693, 8.34], [-0.66, 3.581, 8.576], [-4.659, 3.54, 8.602], [-1.845, 6.12, 9.838], [1.051, 5.495, 9.886], [-7.358, 9.193, 10.546], [-4.807, 10.423, 10.676], [-4.8, 13.242, 10.87], [-6.393, 6.441, 10.979], [0.096, 8.369, 11.233], [-3.935, 7.81, 11.192], [-1.464, 1.648, 11.373], [-3.961, 4.522, 11.05], [-0.809, 4.444, 12.046], [1.088, 2.743, 13.372], [0.416, 6.696, 13.619], [-2.14, 9.273, 13.008], [-4.834, 10.296, 13.529], [-4.433, 13.059, 13.726], [-4.93, 7.563, 14.023], [-2.38, 6.526, 14.364], [-1.442, 1.295, 14.247], [-6.062, 5.044, 13.569], [-3.319, 3.717, 13.769], [0.667, 4.584, 15.556], [-0.492, 8.811, 15.656], [-6.99, 8.133, 15.853], [-3.888, 9.13, 16.54], [-4.605, 12.544, 16.538], [-2.343, 3.694, 16.564], [-2.268, 6.781, 17.876], [-5.53, 7.592, 19.136], [-3.084, 9.81, 19.651], [1.157, 6.57, 18.387], [-1.293, 11.924, 17.28], [-4.017, 13.015, 20.004], [-0.437, 1.515, 18.285], [-1.224, 4.207, 19.978], [-1.249, 7.296, 21.013]]}}, {"contact_face": "(0001)", "contact_strains_percent": [3.6, -2.4], "area_angstrom2": 92.4, "formula": "Cd37Dy47Se44", "electron_barrier_eV": -0.62, "hole_barrier_eV": 2.04, "interface_energy_J_per_m2": -2.69, "rough_electron_barriers_at_the_semiconductors_upper_and_lower_faces_from_the_field_in_its_middle_eV": [-0.43, -0.81], "depth_of_the_deepest_atom_whose_bonding_differs_from_the_bulks_angstrom": 5.3, "k_mesh": [4, 2, 1], "largest_force_eV_per_angstrom": 0.068, "relaxation_settled": true, "thickest_mixed_layer_angstrom": 4.8, "contact_atoms": 47, "contact_atoms_over_3.6_angstrom_from_the_semiconductors": 16, "structure_from_the_learned_potential": {"lattice_angstrom": [[0.0, 7.089, 0.0], [-13.038, 0.0, 0.0], [1.68, 1.413, 40.249]], "species": ["Dy", "Dy", "Dy", "Dy", "Dy", "Dy", "Dy", "Dy", "Se", "Se", "Se", "Cd", "Dy", "Dy", "Dy", "Dy", "Dy", "Se", "Dy", "Se", "Cd", "Se", "Cd", "Cd", "Se", "Dy", "Dy", "Cd", "Se", "Se", "Cd", "Se", "Cd", "Cd", "Se", "Cd", "Se", "Cd", "Se", "Cd", "Se", "Cd", "Se", "Cd", "Se", "Cd", "Se", "Cd", "Se", "Cd", "Se", "Cd", "Se", "Cd", "Se", "Cd", "Se", "Cd", "Se", "Cd", "Se", "Cd", "Se", "Cd", "Se", "Cd", "Se", "Cd", "Se", "Cd", "Se", "Cd", "Se", "Cd", "Se", "Cd", "Se", "Cd", "Se", "Cd", "Se", "Cd", "Se", "Se", "Se", "Cd", "Dy", "Cd", "Cd", "Se", "Cd", "Se", "Dy", "Dy", "Dy", "Dy", "Dy", "Dy", "Se", "Cd", "Se", "Se", "Se", "Se", "Dy", "Dy", "Dy", "Dy", "Dy", "Dy", "Dy", "Dy", "Dy", "Dy", "Dy", "Dy", "Dy", "Dy", "Dy", "Dy", "Dy", "Dy", "Dy", "Dy", "Dy", "Dy", "Dy", "Dy"], "cartesian_positions_angstrom": [[-4.12, 6.487, -16.358], [-10.101, 3.014, -16.295], [-6.911, 1.467, -16.251], [-0.358, 4.445, -16.108], [-10.625, 6.592, -16.157], [-7.401, 5.115, -16.114], [-1.047, 0.97, -15.923], [-3.722, 3.052, -15.69], [-2.268, 5.541, -14.285], [-7.861, 3.184, -14.064], [-6.166, 6.641, -14.082], [-11.762, 1.813, -14.099], [-8.789, 0.634, -13.452], [-10.353, 4.335, -13.045], [-1.406, 3.13, -12.855], [-3.776, 0.417, -12.926], [-0.158, 6.723, -12.713], [-4.301, 3.137, -12.44], [-6.557, 4.767, -11.78], [-12.686, 4.539, -11.24], [-10.822, 0.975, -11.284], [-1.778, 1.012, -10.838], [-9.059, 6.036, -10.814], [-9.061, 3.034, -10.424], [-4.858, 6.607, -10.506], [-12.709, 2.421, -9.528], [-4.221, 2.126, -9.696], [-7.169, 6.507, -8.823], [-6.464, 3.603, -8.748], [-2.206, 3.958, -8.354], [-10.798, -0.21, -8.592], [-10.954, 4.117, -8.034], [-2.251, 6.617, -8.088], [-8.714, 3.227, -6.792], [-8.713, 0.604, -6.939], [-4.451, 3.399, -6.752], [-4.413, 0.678, -7.072], [-13.153, 3.348, -6.635], [-13.051, 0.654, -7.107], [-4.346, 7.088, -4.391], [-4.346, 4.424, -4.391], [-13.038, 7.088, -4.391], [-13.038, 4.424, -4.391], [-8.692, 7.088, -4.391], [-8.692, 4.424, -4.391], [-6.519, 3.544, -3.136], [-6.519, 0.879, -3.136], [-2.173, 3.544, -3.136], [-2.173, 0.879, -3.136], [-10.865, 3.544, -3.136], [-10.865, 0.879, -3.136], [-2.173, 7.088, -0.627], [-2.173, 4.424, -0.627], [-10.865, 7.088, -0.627], [-10.865, 4.424, -0.627], [-6.519, 7.088, -0.627], [-6.519, 4.424, -0.627], [-4.346, 3.544, 0.627], [-4.346, 0.879, 0.627], [-13.038, 3.544, 0.627], [-13.038, 0.879, 0.627], [-8.692, 3.544, 0.627], [-8.692, 0.879, 0.627], [-13.038, 7.088, 3.136], [-13.038, 4.424, 3.136], [-8.692, 7.088, 3.136], [-8.692, 4.424, 3.136], [-4.346, 7.088, 3.136], [-4.346, 4.424, 3.136], [-2.173, 3.544, 4.391], [-2.173, 0.879, 4.391], [-10.865, 3.544, 4.391], [-10.865, 0.879, 4.391], [-6.519, 3.544, 4.391], [-6.519, 0.879, 4.391], [-11.059, 7.162, 6.867], [-11.137, 4.511, 6.879], [-6.388, 6.88, 6.767], [-6.337, 4.275, 6.924], [-2.025, 6.93, 6.795], [-1.978, 4.308, 7.02], [-8.828, 3.806, 7.553], [-8.738, 1.078, 7.851], [-4.255, 0.46, 8.306], [-13.042, 0.852, 8.519], [-12.894, 3.54, 8.896], [-6.266, 2.238, 8.896], [-1.931, 5.355, 9.611], [-11.393, 5.747, 10.157], [-8.113, 3.718, 10.445], [-3.726, 3.224, 10.566], [-7.047, 0.107, 10.712], [-9.612, 1.392, 10.704], [-4.436, 6.439, 11.102], [-0.454, 0.811, 11.474], [-0.747, 4.335, 12.216], [-6.204, 2.367, 12.331], [-9.13, 5.469, 12.4], [-11.531, 2.692, 12.748], [-2.918, 2.174, 12.983], [-2.681, 6.283, 13.291], [-11.954, 6.221, 13.368], [-6.41, 4.911, 13.441], [-8.55, 1.062, 13.479], [-4.146, 4.352, 15.117], [-10.79, 0.954, 15.221], [-10.912, 4.431, 15.369], [-0.941, 6.202, 15.504], [-7.575, 2.941, 15.483], [-4.24, 0.864, 15.433], [-7.531, 6.422, 15.545], [-0.991, 2.651, 15.535], [-3.102, 6.251, 18.255], [-3.109, 2.751, 18.235], [-12.894, 4.447, 18.306], [-9.686, 6.205, 18.204], [-12.878, 0.928, 18.29], [-9.636, 2.66, 18.223], [-6.279, 4.547, 18.297], [-6.385, 1.018, 18.249], [-0.896, 6.257, 21.245], [-1.038, 2.748, 21.284], [-10.73, 4.368, 21.152], [-7.567, 6.266, 21.122], [-10.816, 0.863, 21.217], [-7.434, 2.693, 21.156], [-4.174, 4.662, 21.335], [-4.28, 1.05, 21.05]]}, "structure_relaxed_in_r2scan": {"lattice_angstrom": [[0.0, 7.089, 0.0], [-13.038, 0.0, 0.0], [1.736, 1.49, 39.966]], "species": ["Dy", "Dy", "Dy", "Dy", "Dy", "Dy", "Dy", "Dy", "Se", "Se", "Se", "Cd", "Dy", "Dy", "Dy", "Dy", "Dy", "Se", "Dy", "Se", "Cd", "Se", "Cd", "Cd", "Se", "Dy", "Dy", "Cd", "Se", "Se", "Cd", "Se", "Cd", "Cd", "Se", "Cd", "Se", "Cd", "Se", "Cd", "Se", "Cd", "Se", "Cd", "Se", "Cd", "Se", "Cd", "Se", "Cd", "Se", "Cd", "Se", "Cd", "Se", "Cd", "Se", "Cd", "Se", "Cd", "Se", "Cd", "Se", "Cd", "Se", "Cd", "Se", "Cd", "Se", "Cd", "Se", "Cd", "Se", "Cd", "Se", "Cd", "Se", "Cd", "Se", "Cd", "Se", "Cd", "Se", "Se", "Se", "Cd", "Dy", "Cd", "Cd", "Se", "Cd", "Se", "Dy", "Dy", "Dy", "Dy", "Dy", "Dy", "Se", "Cd", "Se", "Se", "Se", "Se", "Dy", "Dy", "Dy", "Dy", "Dy", "Dy", "Dy", "Dy", "Dy", "Dy", "Dy", "Dy", "Dy", "Dy", "Dy", "Dy", "Dy", "Dy", "Dy", "Dy", "Dy", "Dy", "Dy", "Dy"], "cartesian_positions_angstrom": [[-4.09, 6.42, -16.316], [-10.03, 3.063, -16.307], [-6.861, 1.396, -16.166], [-0.34, 4.354, -16.119], [-10.627, 6.604, -16.209], [-7.361, 5.055, -16.029], [-1.059, 0.861, -15.929], [-3.646, 2.941, -15.751], [-2.15, 5.527, -14.273], [-7.81, 3.08, -13.946], [-6.16, 6.579, -13.973], [-11.778, 1.814, -14.254], [-8.857, 0.485, -13.543], [-10.347, 4.096, -12.946], [-1.349, 3.051, -12.932], [-3.7, 0.295, -12.869], [0.055, 6.671, -12.757], [-4.24, 3.051, -12.432], [-6.525, 4.708, -11.677], [-12.733, 4.486, -11.21], [-10.758, 1.198, -11.316], [-1.642, 0.889, -10.886], [-9.152, 6.012, -10.933], [-9.229, 3.262, -10.188], [-4.737, 6.508, -10.402], [-12.738, 2.407, -9.492], [-4.026, 2.053, -9.727], [-7.333, 7.587, -9.578], [-6.464, 3.267, -9.011], [-2.217, 3.956, -8.325], [-10.734, -0.109, -8.651], [-11.017, 4.224, -7.986], [-2.259, 6.652, -8.21], [-9.018, 3.123, -6.671], [-8.644, 0.603, -6.945], [-4.453, 3.358, -6.786], [-4.372, 0.691, -7.001], [-13.218, 3.305, -6.632], [-13.058, 0.635, -7.054], [-4.346, 7.088, -4.391], [-4.346, 4.424, -4.391], [-13.038, 7.088, -4.391], [-13.038, 4.424, -4.391], [-8.692, 7.088, -4.391], [-8.692, 4.424, -4.391], [-6.519, 3.544, -3.136], [-6.519, 0.879, -3.136], [-2.173, 3.544, -3.136], [-2.173, 0.879, -3.136], [-10.865, 3.544, -3.136], [-10.865, 0.879, -3.136], [-2.173, 7.088, -0.627], [-2.173, 4.424, -0.627], [-10.865, 7.088, -0.627], [-10.865, 4.424, -0.627], [-6.519, 7.088, -0.627], [-6.519, 4.424, -0.627], [-4.346, 3.544, 0.627], [-4.346, 0.879, 0.627], [-13.038, 3.544, 0.627], [-13.038, 0.879, 0.627], [-8.692, 3.544, 0.627], [-8.692, 0.879, 0.627], [-13.038, 7.088, 3.136], [-13.038, 4.424, 3.136], [-8.692, 7.088, 3.136], [-8.692, 4.424, 3.136], [-4.346, 7.088, 3.136], [-4.346, 4.424, 3.136], [-2.173, 3.544, 4.391], [-2.173, 0.879, 4.391], [-10.865, 3.544, 4.391], [-10.865, 0.879, 4.391], [-6.519, 3.544, 4.391], [-6.519, 0.879, 4.391], [-11.044, 7.099, 6.875], [-11.226, 4.451, 6.899], [-6.435, 6.888, 6.82], [-6.413, 4.273, 6.911], [-2.031, 6.897, 6.794], [-2.1, 4.287, 7.007], [-8.898, 3.753, 7.567], [-8.779, 1.054, 7.903], [-4.257, 0.441, 8.33], [-13.046, 0.802, 8.463], [-13.172, 3.44, 9.031], [-6.254, 2.227, 8.908], [-1.892, 5.562, 9.643], [-11.391, 5.738, 10.122], [-8.134, 3.765, 10.414], [-3.652, 3.267, 10.451], [-7.065, 0.144, 10.704], [-9.628, 1.487, 10.827], [-4.45, 6.441, 11.179], [-0.419, 0.751, 11.502], [-0.815, 4.296, 12.171], [-6.177, 2.433, 12.304], [-9.0, 5.582, 12.362], [-11.656, 2.621, 12.884], [-3.009, 2.088, 12.859], [-2.615, 6.293, 13.314], [-11.937, 6.142, 13.314], [-6.29, 5.011, 13.397], [-8.513, 1.14, 13.485], [-4.052, 4.291, 15.091], [-10.781, 0.838, 15.221], [-10.858, 4.385, 15.324], [-0.88, 6.132, 15.513], [-7.441, 2.932, 15.485], [-4.216, 0.866, 15.396], [-7.56, 6.382, 15.532], [-0.944, 2.595, 15.391], [-3.058, 6.244, 18.223], [-3.079, 2.751, 18.125], [-12.82, 4.375, 18.23], [-9.702, 6.157, 18.181], [-12.855, 0.899, 18.196], [-9.566, 2.584, 18.184], [-6.216, 4.524, 18.208], [-6.337, 0.98, 18.176], [-0.835, 6.241, 21.033], [-1.115, 2.778, 21.028], [-10.688, 4.307, 21.005], [-7.586, 6.336, 20.912], [-10.861, 0.825, 21.026], [-7.386, 2.738, 20.967], [-4.229, 4.717, 21.15], [-4.323, 1.109, 20.89]]}}], "notes_on_the_results": {"notes": ["in cells 1, 2 and 3 the two interfaces together are rich in the semiconductor's anions, as the search could choose among a face's endings and add atoms; a real contact with fewer to draw on could have another barrier", "at electron barriers under 0.16 eV the Fermi level is inside r²SCAN's own conduction band, whose electrons may hold the barrier up", "in all of its cells the two crystals have mixed, so the interface isn't abrupt: the barrier there is that of the mixed layer found, and not of the contact's own crystal and face, and the interface energy includes the heat of that reaction, as far as this thin cell and short search let it go", "the search could add or remove atoms at the chemical potentials given, as if from a reservoir, and the interface energy includes what that gained; had the two crystals been their only source, with pure elements left over, the same cells would give −2.49 J/m², or less if those elements reacted in turn", "in cells 1 and 2 the thin contact has sheared, changed its structure or lost its order, as most atoms in its middle have left its crystal's sites, and the interface energy includes what that gained", "the calculated gap is 0.2 to 0.4 eV narrower than the measured one"]}, "run_times": ["structure search with the learned potential PET-MAD, 3 runs (121 to 128 atoms): 425 to 743 s each on 16 vCPUs (AMD EPYC, Intel Xeon).", "r²SCAN relaxation in our DFT code, 3 runs (121 to 128 atoms): 476 to 715 s each on 16 vCPUs (AMD EPYC).", "r²SCAN single point in our DFT code (121 atoms): 1,150 s on 16 vCPUs (AMD EPYC).", "r²SCAN single point in our DFT code, 2 runs (124 to 128 atoms): 310 to 313 s each on 16 vCPUs (AMD EPYC, Intel Xeon)."]}